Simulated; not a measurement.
{"formula": "CsOH", "space_group": "Pnma", "property": "point defect", "of": {"defect": "F on O's site"}, "method": {"name": "HSE06 supercell at one k-point, with the atoms held where r²SCAN left them after a search in PBEsol, and corrected for its size", "program": "VASP 6.6.1, with our DFT code for the band gap and the permittivities, and pydefect 0.10.1 for the correction"}, "notes": ["Charges from +1 to −1 were calculated, in a supercell of 60 atoms whose images lie 9.8 Å apart. There, at one mean-value k-point, away from Γ, VASP relaxed twelve defect structures with PBEsol, and then, with r²SCAN, the best at each charge that the defect held. A relaxation stops, often at its first step in the second functional, once it is predicted to gain under 4 meV more in the first or 8 meV in the second, and that gain is counted. One that runs out of steps may have up to 50 meV left. The size correction (after Kumagai and Oba) uses a static permittivity of 10.5 to 12.3 by axis.", "The remaining notes are on the crystal's structure and ground state.", "The gap in r²SCAN is typically 20 to 30% too narrow, by our tests."], "caution": "Some of these results are doubtful; see the notes after them.", "structure": {"cell": {"a": 4.502, "b": 4.332, "c": 11.414}, "sites": [["Cs", "4c", 0.2466, 0.25, 0.1117], ["O", "4c", 0.222, 0.25, 0.844], ["H", "4c", 0.377, 0.25, 0.7849]], "relaxed_in": "r²SCAN", "starting_structure": "a calculated one from the Materials Cloud three-dimensional crystals database, as copied in the data set Massive Atomic Diversity"}, "values": {"host_band_gap_eV": 5.43, "stable_charges": null, "transition_levels": [{"charges": "+1/-1", "above_valence_band_eV": null, "below_conduction_band_eV": null}]}, "ground_state": {"method": "r²SCAN", "program": "our DFT code", "energy_above_hull_meV_per_atom": 0, "magnetic_order": "none"}, "notes_on_the_results": {"notes": ["VASP then ran HSE06 on two of the defect's structures and on the perfect cell, with the atoms held. Those are the states that were stable in r²SCAN or might become so, and the hybrid hasn't tested any other charge. The valence-band top is the perfect cell's highest level, moved by r²SCAN's step from its k-point to the true top, and the gap of 5.4 eV is HSE06's by our DFT code.", "As the Fermi level rises through the gap, the defect's charge seems to go from +1 to −1. (+1/−1) isn't settled: at a charge of 0, the search for a trapped electron found only one that has at most a quarter of its orbital on any one atom, and whose depth this method can't give. Such a carrier can still be a small polaron that one atom shares with its neighbours. By r²SCAN or r²SCAN+rVV10, with the self-interaction taken out, most that we examined had over two thirds of their orbital on seven atoms. Whatever that state's energy, the charges +1 and −1 cross 4.10 eV above the valence-band top and 1.33 eV below the conduction-band bottom, so the donor level is at least that deep. The charge of −1 may not be stable at all, since the state at a charge of 0 may lie lower.", "Counting from the valence-band top, the study from r²SCAN's energies, in the same gap, has (+1/−1) unsettled at 4.09 eV.", "At a charge of +1, it has 2 H at 1.89 to 2.09 Å, where O had 2 H at 0.97 to 2.14 Å, and lies 0.3 Å off the site, and one H atom has moved 1.2 Å away from the defect's site. At a charge of −1, it has 4 Cs at 2.58 to 2.67 Å and 2 H at 2.83 to 3.08 Å, where O had 1 H at 0.97 Å, and lies 2.9 Å off the site, and one H atom has moved 0.8 Å towards the defect's site.", "At a charge of +1, HSE06 leaves a force of 0.8 eV/Å, net of any in the perfect cell, on an atom, so that state might gain up to some tenths of an eV by relaxing.", "At a charge of −1 it has moved so far that it is really an interstitial beside a vacancy. Only the nearest neighbours are listed, so longer bonds may be left out.", "HSE06 often makes so wide a gap too narrow, by a few tenths of an eV or, in the widest, by over 2 eV, so levels may lie further from one edge or both than is given, and one just inside the true gap may be missed."], "on_the_method": {"known_error": "Twenty donors' levels were 0.13 eV from measured ones on average, but the eight deeper than 0.1 eV were 0.3 off and the worst 1.2."}}, "run_times": {"this_property": ["Our DFT code, r²SCAN single point (12 atoms, 48 k-points): 8 s on 4 vCPUs (Intel Xeon).", "Our DFT code, HSE06 single point with band energies (12 atoms, 24 k-points, bands at 1 k-point): 27 s on 16 vCPUs (AMD EPYC).", "Our DFT code, r²SCAN single point with band energies (12 atoms, 96 k-points, bands at 4 k-points): 14 s on 4 vCPUs (Intel Xeon).", "Our DFT code, r²SCAN DFPT Γ-point phonons, permittivity and Born charges with their ground state (12 atoms, 48 k-points, further k-points of its own for the field's response): 19 s on 16 vCPUs (AMD EPYC).", "pydefect, finite-size charge corrections, 17 runs: 2 to 3 s each on 4 vCPUs, summing to 39 s.", "Its runs, timed or not, include those on the perfect crystal, and the semilocal search for the defect's structures."]}}